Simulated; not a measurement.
{"formula": "BaFeF5", "space_group": "P2_1/c", "property": "phonon spectrum", "method": {"name": "harmonic phonons by finite displacements in r²SCAN+U", "program": "The DFT code for the forces and phonopy 4.13 for the interpolation, with our own scripts for the force constants and sums", "known_error": "In our tests of r²SCAN on magnetic insulators, mostly with a U, the highest optical frequency at Γ, without any longitudinal shift, was typically 1% from the measured one and at worst 35% (17 crystals), and the entropy, which lacks the spins' part, up to 22% too low (4)."}, "notes": ["The force constants are from frozen waves at 8 distinct wavevectors, on a superlattice that is at least 15 Å across.", "The LO–TO splitting is from Born charges and ε∞ found by perturbation theory with PBEsol+U, on the crystal as relaxed in PBEsol+U, with a U of 3.5 eV on Fe, so the longitudinal modes and the highest frequency are less sure than the rest.", "The optical frequencies at Γ are without the shift of the longitudinal modes.", "The sums over the modes are given whether or not the crystal survives to each temperature, and leave out anharmonicity, thermal expansion and the spins' part.", "The forces are those of its calculated ferrimagnetic order at 0 K.", "An instability between the calculated wavevectors could be missed, as could a weak one to a uniform strain.", "The Debye temperature is that of a Debye spectrum with the same mean frequency, and can lie far from the usual one, which rests on the sound waves.", "The dispersion's lines are in the reciprocal axes of the conventional cell, and run from Γ up to the wave that doubles the primitive cell. A point with * is interpolated, which is least sure for the lowest branches, and can make a real mode imaginary. At ζ = 0 the longitudinal modes have their shift for that direction. Only the lowest and the highest modes are listed, and … stands for the rest.", "Wavevectors q are in the reciprocal axes of the conventional cell.", "The remaining notes are on the crystal's structure and ground state.", "In our tests on five chlorides and bromides, the gap in r²SCAN with a U was up to 1.5 eV too narrow. We have tested no fluoride, whose gap may be several eV too narrow.", "r²SCAN+U can choose the wrong magnetic order, or give one to a crystal that really has none."], "values": {"has_imaginary_modes": false, "highest_frequency_cm-1": 584, "optical_frequencies_at_gamma_cm-1": [43, 44, 48, 50, 53, 59, 60, 60, 63, 64, 68, 68, 71, 78, 79, 82, 82, 84, 85, 90, 90, 93, 94, 95, 97, 101, 101, 108, 108, 108, 111, 111, 112, 116, 117, 119, 123, 126, 127, 127, 128, 130, 133, 135, 141, 141, 143, 144, 146, 146, 148, 149, 152, 153, 154, 157, 157, 159, 160, 165, 168, 174, 174, 175, 179, 181, 182, 183, 186, 187, 188, 193, 193, 202, 206, 211, 211, 211, 220, 220, 220, 221, 222, 222, 225, 226, 233, 236, 243, 243, 245, 245, 248, 251, 256, 257, 263, 266, 269, 269, 269, 274, 275, 277, 278, 278, 280, 281, 281, 282, 284, 288, 289, 293, 298, 298, 298, 303, 313, 314, 326, 332, 333, 337, 344, 374, 376, 383, 391, 397, 397, 400, 406, 417, 420, 425, 426, 436, 437, 451, 453, 464, 466, 468, 469, 470, 473, 476, 480, 494, 498, 501, 504, 513, 516, 537, 537, 538, 541, 542, 550, 552, 564, 567, 568], "highest_longitudinal_frequency_at_gamma_cm-1": 583, "frequencies_at_zone_boundary_cm-1": {"q = (0, 0, 1/2)": [27, 27, 40, 40, 48, 48, 53, 53, 60, 60, 65, 65, 67, 67, 74, 74, 74, 74, 77, 77, 86, 86, 87, 87, 89, 89, 94, 94, 99, 99, 102, 102, 108, 108, 111, 111, 116, 116, 119, 119, 127, 127, 131, 131, 134, 134, 140, 140, 144, 144, 148, 148, 149, 149, 153, 153, 157, 157, 159, 159, 162, 162, 167, 167, 175, 175, 179, 179, 183, 183, 185, 185, 187, 187, 192, 192, 202, 202, 211, 211, 216, 216, 220, 220, 223, 223, 227, 227, 232, 232, 238, 238, 242, 242, 245, 245, 253, 253, 262, 262, 265, 265, 270, 270, 273, 273, 276, 276, 279, 279, 283, 283, 290, 290, 293, 293, 294, 294, 297, 297, 308, 308, 326, 326, 333, 333, 342, 342, 375, 375, 387, 387, 394, 394, 402, 402, 423, 423, 425, 425, 437, 437, 453, 453, 464, 464, 471, 471, 472, 472, 478, 478, 502, 502, 511, 511, 516, 516, 538, 538, 541, 541, 551, 551, 565, 565, 578, 578], "q = (1/2, 0, 0)": [28, 33, 37, 43, 47, 53, 54, 55, 56, 58, 62, 64, 70, 72, 73, 73, 75, 79, 81, 82, 85, 87, 89, 90, 94, 95, 97, 99, 101, 102, 103, 105, 105, 109, 110, 112, 114, 115, 118, 125, 126, 129, 130, 130, 130, 131, 134, 137, 141, 141, 142, 144, 146, 150, 150, 151, 152, 152, 154, 162, 163, 164, 165, 167, 173, 174, 175, 177, 181, 181, 182, 186, 187, 190, 194, 194, 203, 203, 206, 206, 216, 217, 218, 220, 223, 227, 228, 230, 232, 232, 233, 235, 239, 241, 243, 246, 256, 257, 257, 262, 265, 266, 268, 270, 273, 274, 274, 275, 275, 283, 287, 288, 289, 292, 292, 293, 294, 303, 304, 305, 308, 314, 316, 328, 331, 336, 341, 344, 376, 382, 383, 383, 395, 396, 397, 406, 417, 420, 425, 428, 432, 441, 456, 456, 461, 462, 464, 470, 478, 478, 480, 489, 505, 507, 507, 507, 520, 524, 532, 536, 538, 543, 549, 552, 561, 563, 567, 583], "q = (0, 1/2, 0)": [29, 29, 40, 40, 56, 56, 65, 65, 68, 68, 73, 73, 77, 77, 79, 79, 83, 83, 86, 86, 88, 88, 91, 91, 94, 94, 100, 100, 102, 102, 105, 105, 109, 109, 111, 111, 116, 116, 118, 118, 124, 124, 126, 126, 132, 132, 137, 137, 140, 140, 145, 145, 147, 147, 148, 148, 154, 154, 159, 159, 165, 165, 166, 166, 169, 169, 172, 172, 183, 183, 185, 185, 188, 188, 193, 193, 207, 207, 208, 208, 218, 218, 224, 224, 225, 225, 226, 226, 230, 230, 237, 237, 246, 246, 249, 249, 256, 256, 260, 260, 269, 269, 269, 269, 274, 274, 277, 277, 279, 279, 285, 285, 286, 286, 292, 292, 295, 295, 298, 298, 305, 305, 313, 313, 334, 334, 336, 336, 386, 386, 389, 389, 393, 393, 398, 398, 428, 428, 434, 434, 449, 449, 456, 456, 464, 464, 468, 468, 476, 476, 493, 493, 498, 498, 506, 506, 522, 522, 533, 533, 540, 540, 548, 548, 560, 560, 562, 562], "q = (1/2, 0, 1/2)": [30, 30, 43, 43, 50, 50, 61, 61, 63, 63, 66, 66, 70, 70, 73, 73, 74, 74, 78, 78, 84, 84, 87, 87, 90, 90, 96, 96, 99, 99, 103, 103, 105, 105, 112, 112, 116, 116, 122, 122, 126, 126, 129, 129, 133, 133, 138, 138, 142, 142, 144, 144, 149, 149, 149, 149, 153, 153, 160, 160, 163, 163, 166, 166, 174, 174, 177, 177, 181, 181, 186, 186, 190, 190, 191, 191, 202, 202, 208, 208, 218, 218, 220, 220, 225, 225, 225, 225, 231, 231, 236, 236, 241, 241, 246, 246, 256, 256, 259, 259, 266, 266, 269, 269, 274, 274, 276, 276, 280, 280, 283, 283, 290, 290, 291, 291, 297, 297, 302, 302, 318, 318, 320, 320, 336, 336, 341, 341, 380, 380, 383, 383, 397, 397, 403, 403, 417, 417, 426, 426, 436, 436, 455, 455, 462, 462, 466, 466, 476, 476, 493, 493, 498, 498, 506, 506, 528, 528, 537, 537, 540, 540, 550, 550, 563, 563, 570, 570], "q = (0, 1/2, 1/2)": [44, 44, 50, 50, 57, 57, 63, 63, 64, 64, 73, 73, 74, 74, 82, 82, 84, 84, 84, 84, 89, 89, 93, 93, 93, 93, 96, 96, 99, 99, 102, 102, 107, 107, 112, 112, 114, 114, 117, 117, 126, 126, 128, 128, 132, 132, 132, 132, 142, 142, 143, 143, 148, 148, 150, 150, 156, 156, 158, 158, 166, 166, 167, 167, 170, 170, 173, 173, 184, 184, 186, 186, 189, 189, 190, 190, 205, 205, 209, 209, 219, 219, 224, 224, 227, 227, 228, 228, 229, 229, 233, 233, 246, 246, 247, 247, 257, 257, 260, 260, 268, 268, 269, 269, 272, 272, 275, 275, 281, 281, 283, 283, 291, 291, 294, 294, 295, 295, 298, 298, 304, 304, 312, 312, 333, 333, 337, 337, 386, 386, 389, 389, 392, 392, 395, 395, 428, 428, 433, 433, 453, 453, 456, 456, 465, 465, 466, 466, 475, 475, 484, 484, 502, 502, 505, 505, 525, 525, 532, 532, 545, 545, 547, 547, 560, 560, 563, 563], "q = (1/2, 1/2, 0)": [48, 48, 54, 54, 61, 61, 62, 62, 67, 67, 75, 75, 78, 78, 80, 80, 81, 81, 84, 84, 88, 88, 90, 90, 91, 91, 99, 99, 101, 101, 104, 104, 109, 109, 111, 111, 114, 114, 117, 117, 126, 126, 129, 129, 132, 132, 135, 135, 141, 141, 144, 144, 145, 145, 149, 149, 152, 152, 158, 158, 165, 165, 165, 165, 170, 170, 172, 172, 183, 183, 185, 185, 188, 188, 191, 191, 203, 203, 208, 208, 216, 216, 220, 220, 225, 225, 227, 227, 232, 232, 237, 237, 242, 242, 247, 247, 254, 254, 260, 260, 263, 263, 269, 269, 274, 274, 277, 277, 281, 281, 287, 287, 291, 291, 292, 292, 299, 299, 304, 304, 311, 311, 316, 316, 329, 329, 338, 338, 388, 388, 388, 388, 393, 393, 397, 397, 429, 429, 436, 436, 440, 440, 446, 446, 465, 465, 468, 468, 482, 482, 488, 488, 500, 500, 514, 514, 521, 521, 534, 534, 538, 538, 546, 546, 561, 561, 567, 567], "q = (1/2, 1/2, 1/2)": [54, 54, 55, 55, 61, 61, 66, 66, 67, 67, 74, 74, 75, 75, 78, 78, 81, 81, 82, 82, 88, 88, 89, 89, 94, 94, 96, 96, 99, 99, 102, 102, 108, 108, 111, 111, 115, 115, 120, 120, 126, 126, 126, 126, 134, 134, 136, 136, 141, 141, 143, 143, 147, 147, 151, 151, 152, 152, 158, 158, 165, 165, 167, 167, 168, 168, 170, 170, 184, 184, 185, 185, 189, 189, 190, 190, 204, 204, 207, 207, 217, 217, 221, 221, 222, 222, 228, 228, 234, 234, 236, 236, 244, 244, 245, 245, 256, 256, 258, 258, 267, 267, 269, 269, 275, 275, 277, 277, 282, 282, 282, 282, 290, 290, 293, 293, 301, 301, 303, 303, 312, 312, 314, 314, 333, 333, 336, 336, 388, 388, 389, 389, 397, 397, 397, 397, 430, 430, 433, 433, 442, 442, 444, 444, 463, 463, 467, 467, 482, 482, 492, 492, 500, 500, 507, 507, 529, 529, 530, 530, 541, 541, 542, 542, 561, 561, 566, 566]}, "dispersion_cm-1": {"(ζ, 0, 0)": {"ζ = 0": [0, 0, 0, 43, 44, 48, 51, 53, 59, 60, 60, 63, 64, 68, 69, 71, 78, "…", 552, 564, 567, 567, 568], "ζ = 1/4*": [16, 25, 41, 41, 46, 50, 54, 57, 60, 61, 62, 64, 64, 66, 68, "…", 551, 563, 565, 567, 576], "ζ = 1/2": [28, 33, 37, 43, 47, 53, 54, 55, 56, 58, 62, 64, 70, 72, 73, "…", 552, 561, 563, 567, 583]}, "(0, ζ, 0)": {"ζ = 0": [0, 0, 0, 43, 44, 48, 50, 53, 59, 59, 60, 63, 64, 67, 68, 71, 78, "…", 550, 552, 564, 567, 568], "ζ = 1/4*": [15, 22, 37, 50, 54, 55, 56, 61, 61, 62, 63, 67, 67, 69, 70, "…", 547, 556, 563, 565, 565], "ζ = 1/2": [29, 29, 40, 40, 55, 55, 65, 65, 68, 68, 73, 73, 77, 77, 79, 79, 83, 83, 86, 86, 88, 88, 91, 91, 94, 94, 100, 100, 102, 102, "…", 533, 533, 540, 540, 548, 548, 560, 560, 562, 562]}, "(0, 0, ζ)": {"ζ = 0": [0, 0, 0, 43, 44, 48, 51, 53, 59, 60, 60, 63, 64, 68, 68, 71, 78, "…", 552, 564, 567, 568, 580], "ζ = 1/4*": [14, 21, 33, 40, 44, 47, 50, 56, 59, 59, 61, 65, 65, 67, 70, "…", 552, 564, 565, 573, 580], "ζ = 1/2": [27, 27, 40, 40, 48, 48, 53, 53, 60, 60, 65, 65, 67, 67, 74, 74, 74, 74, 77, 77, 86, 86, 87, 87, 89, 89, 94, 94, 99, 99, "…", 538, 538, 541, 541, 551, 551, 565, 565, 578, 578]}}, "density_of_states": {"bin_width_cm-1": 40, "percent_of_modes": [1, 9, 13, 12, 10, 10, 10, 9, 3, 4, 3, 5, 4, 5, 2]}, "mean_frequency_cm-1": 249, "mean_frequency_by_element_cm-1": {"Ba": 99, "Fe": 282, "F": 272}, "debye_temperature_of_the_mean_frequency_K": 477, "widest_gap_cm-1": 29, "branch_groups": [{"branches": 128, "range_cm-1": [0, 345], "kinetic_energy_percent": {"F": 69, "Ba": 19, "Fe": 13}}, {"branches": 8, "range_cm-1": [374, 406], "kinetic_energy_percent": {"F": 96}}, {"branches": 32, "range_cm-1": [416, 584], "kinetic_energy_percent": {"F": 77, "Fe": 23}}], "zero_point_energy_meV_per_atom": 46.3, "vibrational_free_energy_meV_per_atom": {"50 K": 46, "100 K": 43, "200 K": 28, "298 K": 5, "600 K": -109, "1000 K": -316}, "vibrational_entropy_J_per_K_mol_atoms": {"50 K": 2.7, "100 K": 8.5, "200 K": 19.2, "298 K": 27.3, "600 K": 43.4, "1000 K": 55.8}, "isochoric_heat_capacity_J_per_K_mol_atoms": {"50 K": 5.3, "100 K": 11.8, "200 K": 18.8, "298 K": 21.6, "600 K": 24.0, "1000 K": 24.6}, "isochoric_specific_heat_at_298_K_J_per_g_K": 0.524, "mean_on_site_force_constant_N_per_m": {"Ba": 98, "Fe": 345, "F": 105}, "rms_displacement_along_one_axis_at_298_K_Å": {"Ba": 0.1, "Fe": 0.091, "F": 0.13}, "rms_displacement_along_one_axis_at_0_K_Å": {"Ba": 0.039, "Fe": 0.042, "F": 0.068}, "rms_displacement_by_axis_at_298_K_Å": {"Ba": {"a": 0.1, "b": 0.103, "c": 0.093}, "Fe": {"a": 0.086, "b": 0.098, "c": 0.083}, "F": {"a": 0.126, "b": 0.137, "c": 0.12}}}, "structure": {"cell": {"a": 9.549, "b": 7.926, "c": 14.385, "beta": 128.03}, "sites": [["Ba", "4e", 0.1668, 0.2133, 0.3547], ["Ba", "4e", 0.2747, 0.7158, 0.5448], ["Fe", "4e", 0.2877, 0.2074, 0.6595], ["Fe", "4e", 0.3099, 0.6914, 0.3156], ["F", "4e", 0.0674, 0.2142, 0.6339], ["F", "4e", 0.1221, 0.7239, 0.1507], ["F", "4e", 0.155, 0.5558, 0.333], ["F", "4e", 0.2144, 0.6202, 0.8467], ["F", "4e", 0.2296, 0.0464, 0.5418], ["F", "4e", 0.2288, 0.1156, 0.0508], ["F", "4e", 0.3768, 0.0206, 0.7807], ["F", "4e", 0.3888, 0.1553, 0.2969], ["F", "4e", 0.4623, 0.6957, 0.7877], ["F", "4e", 0.4963, 0.6845, 0.4816]], "relaxed_in": "r²SCAN+U (U = 2.5 eV on Fe)", "starting_structure": "a measured one from the Crystallography Open Database"}, "ground_state": {"method": "r²SCAN+U", "program": "dft", "energy_above_hull_meV_per_atom": 0, "magnetic_order": "ferrimagnetic"}, "notes_on_the_results": {"notes": ["The zone's boundary is listed only where a wave doubles the cell. The softest mode there has 50% of its kinetic energy on Ba, 32% on F and 18% on Fe, and moves the atoms mostly along b.", "The remaining notes are on the crystal's structure and ground state.", "Its opposed Fe moments are equal, as in an antiferromagnet, and it counts as ferrimagnetic only because no symmetry relates their sites."]}, "run_times": {"this_property": ["r²SCAN+U single point, 382 runs (spin-polarised): from 41 s (56 atoms, 16 k-points) to 7.5 min (112 atoms, 8 k-points) on 16 vCPUs, summing to 13 h.", "PBEsol+U single point, 2 runs (56 atoms, spin-polarised): 17 s (12 k-points) and 45 s (48 k-points) on 16 vCPUs (Intel Xeon).", "PBEsol+U relaxation (56 atoms, 12 k-points, spin-polarised, 5 steps): 47 s on 16 vCPUs (Intel Xeon).", "PBEsol+U single point with band energies, 2 runs (56 atoms, 48 k-points, spin-polarised): 1.9 min (bands at 31 k-points) and 2.4 min (bands at 60 k-points) on 16 vCPUs (Intel Xeon).", "PBEsol+U DFPT permittivity and Born charges with their ground state (56 atoms, 18 k-points, further k-points of its own for the field's response, spin-polarised): 5.9 min on 16 vCPUs (Intel Xeon).", "phonopy, phonon spectrum and thermal properties from given force constants (56 atoms): 45 s on 4 vCPUs (Intel Xeon).", "phonopy, phonon density of states from given force constants (56 atoms): 4 s on 4 vCPUs (Intel Xeon).", "phonopy, phonon dispersion from given force constants (56 atoms): 4 s on 4 vCPUs (Intel Xeon).", "Together these used 217 vCPU-hours."]}}